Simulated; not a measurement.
{"step": "TiCl4* + Si* → TiCl3* + SiCl*", "face": "TiSi(210)", "about": "Part of a network of reactions for the thermal atomic layer deposition of TiSi on itself. The slab was cut from the crystal at rev-vdW-DF2's lattice (a = 6.520, b = 3.632, c = 4.994 Å), and is 8.2 Å thick, with its lowest 56% of atoms held and Si outermost. In rev-vdW-DF2 it had the lowest surface energy of 38 endings of 9 low-index faces that aren't polar, each in its smallest cell, at chemical potentials midway between those of the film's equilibria with its two neighbouring solids. In rev-vdW-DF2's tests of this slab with Cl, CO and an adatom, a finer k-mesh than the energies' moved an energy of adsorption by up to 0.005 eV (0.3%), a wider cell (where the site was the same) by 0.006 eV (0.4%), and more held layers by 0.03 eV (1.6%), where the percentages are of those energies' mean size.", "method": "Plane-wave PAW DFT in our DFT code. rev-vdW-DF2 made the structures and vibrations, from starts that learned potentials proposed, and r²SCAN+rVV10, optB88-vdW and RPBE are single points on those structures. optB88-vdW is close kin to rev-vdW-DF2, so their agreement shows little, and RPBE has no dispersion, so it binds large fragments too weakly. A star marks what is adsorbed. Each fragment is alone in its cell on a clean face, where a film that grows is crowded and rough. Energies are electronic, with no zero-point energy unless they say so. The slab is Ti32Si32, with its lowest 36 atoms held, in a cell of 0.97 nm² by 25 Å, with a dipole correction. Its k-mesh is 2×2 shifted for structures and 3×3 shifted for energies, which are extrapolated from a Gaussian smearing of 0.2 eV. Each energy had a search for lower electronic states. rev-vdW-DF2's also tested for a magnet, and the other methods have spin only where it found one. Wavenumbers are with the slab held still, so by the reduced mass the stretch of a bond to one of its atoms is too low, by up to about half where that atom is much the lighter. Reactants and products are each at their lowest found, and apart, from runs that aren't among those timed here. For a metal complex that any cycle doses, a whole silane, H2, O2, O3 and N2O, that is only among the forms in which it lands from the gas. Atoms count as bonded within 1.22 times the sum of their covalent radii plus 0.1 Å, and hollows of different stacking aren't told apart.", "search": "The learned potential PET-MAD began 18 scans and 40 guesses with the bonds half made, and refined the lowest, which it also tried at 24 other places. Another learned potential climbed from 32 copies of the lowest tops. DFT tried 2 of the lowest paths, and a lower one may exist. Moves between sites and conformers are taken to be faster than the step. One calculator jumped between all these structures, which is the likely cause of any warning on its trajectory's energy.", "known_errors": ["Against 15 barriers of small molecules on Ru, Rh, Ir and NiAl, derived from measurements (three are those of functionals that match molecular beams, one of them RPBE), the mean absolute error was 0.41 eV (46% of the mean size) in rev-vdW-DF2, 0.50 (55%) in r²SCAN+rVV10, 0.35 (39%) in optB88-vdW and 0.16 (18%) in RPBE. On average rev-vdW-DF2 put the 7 from the gas 0.56 eV (77%) too low, the 5 splittings on the surface 0.29 eV (31%) too low and the 3 recombinations 0.28 eV (22%) too high. In rev-vdW-DF2, 29 differences between them of over 0.2 eV (0.87 on average) were 58% off, and 86% had the right sign. So rev-vdW-DF2 missed our pass mark (0.2 eV and 25%, with differences under 50% off and 85% right in sign). RPBE met it. Trends between faces are barely tested. No measured case had a halogen, a precursor or a large ligand, or was on Mo or a silicide.", "In all 26 whole reactions that were checked against tabulated enthalpies (of metal halides, carbonyls and RuO₄), all four methods put the way from the gaseous precursor to the film too far uphill, by a mean 1.6 to 1.9 eV a molecule (47% to 57% of the mean size). Their spread doesn't show this error, and how it's shared among the steps is unknown.", "A random 162 steps were searched again on PET-MAD alone, about three times as hard and from another seed. In rev-vdW-DF2 its top was over 0.1 eV lower (about 14% of a typical barrier) in 24, and that much higher in 11. Only 10 of the lower ones were converged saddles that lead to the products, and those were at most 0.5 eV lower.", "As a test of the program alone, VASP made r²SCAN+rVV10 single points on the same structures for 1099 steps of smaller fragments without spin. Its barriers differed from our DFT code's by a mean 0.004 eV (0.6% of their mean size), and by at most 0.03."], "outcome": "The top is a saddle that was converged on DFT's forces, with a negative curvature along its mode. DFT relaxations from its two sides gave the structures before and after it. Those could stop at 0.05 eV/Å, so either may be a shelf and no true minimum.", "top_above_the_reactants_eV": {"rev-vdW-DF2": 0.86, "r²SCAN+rVV10": 0.91, "optB88-vdW": 0.88, "RPBE": 0.91, "range": "0.05 eV, 6% of their mean size (0.05 eV without RPBE)"}, "reaction_energy_eV": {"rev-vdW-DF2": 0.11, "r²SCAN+rVV10": 0.18, "optB88-vdW": 0.09, "RPBE": 0.05, "range": "0.13 eV, 121% of their mean size (0.09 eV without RPBE)", "signs": "agree"}, "rates": {"about": "By transition-state theory, at kT/h over the highest in free energy of the top and the two sides, with no tunnelling, diffusion or count of equivalent paths. Where two fragments meet, a constant is per site, and is to be multiplied by both coverages. The adsorbate's atoms vibrate harmonically on a rigid slab, with imaginary modes and those under 50 cm⁻¹ raised to that, which understates the entropy of what is loosely bound.", "°C": [200, 300, 400], "forward": {"rev-vdW-DF2_zero_point_change_to_the_top_eV": -0.01, "rev-vdW-DF2_prefactor_over_the_top_at_300_°C_per_s": "2.2e+12", "log10_rate_constant_per_s": {"rev-vdW-DF2": [3.3, 4.9, 6.0], "r²SCAN+rVV10": [2.7, 4.4, 5.6], "optB88-vdW": [3.1, 4.7, 5.8], "RPBE": [2.7, 4.4, 5.6], "range": [0.6, 0.5, 0.4], "range_without_RPBE": [0.6, 0.5, 0.4]}}, "backward": {"rev-vdW-DF2_zero_point_change_to_the_top_eV": 0.0, "rev-vdW-DF2_prefactor_over_the_top_at_300_°C_per_s": "1.9e+12", "log10_rate_constant_per_s": {"rev-vdW-DF2": [4.3, 5.7, 6.7], "r²SCAN+rVV10": [4.5, 5.8, 6.8], "optB88-vdW": [3.9, 5.4, 6.4], "RPBE": [3.2, 4.8, 5.9], "range": [1.3, 1.0, 0.9], "range_without_RPBE": [0.6, 0.4, 0.4]}}}, "in_rev-vdW-DF2": {"apart": {"TiCl4*": "Ti to 2 Si and 3 Ti; Cl to 1 Ti (×3)", "Si*": "Si to 2 Si and 3 Ti", "TiCl3*": "Ti to 2 Si and 3 Ti; Cl to 1 Ti (×3)", "SiCl*": "Si to 1 Si and 2 Ti; Cl to 1 Ti"}, "along_the_path": {"before": {"eV_against_the_top_on_the_structures_mesh": -0.98, "parting_Ti1–Cl4_Å": 2.26, "forming_Cl4–Si6_Å": 3.92, "bonded": "Ti to 2 Si and 3 Ti; Cl to 1 Ti (×3); Si to 2 Si and 3 Ti"}, "top": {"eV_against_the_top_on_the_structures_mesh": 0.0, "parting_Ti1–Cl4_Å": 3.02, "forming_Cl4–Si6_Å": 2.2, "bonded": "Ti to 2 Si and 3 Ti; Cl to 1 Ti (×3); Si to 2 Si and 2 Ti"}, "after": {"eV_against_the_top_on_the_structures_mesh": -0.26, "parting_Ti1–Cl4_Å": 4.93, "forming_Cl4–Si6_Å": 2.08, "bonded": "Ti to 2 Si and 3 Ti; Cl to 1 Ti (×3); Si to 2 Si and 2 Ti"}}, "at_the_top": {"bonds_to_the_slab_Å": {"Ti1–Si(s)": [2.47, 2.96], "Ti1–Ti(s)": [3.06, 3.14, 3.23], "Cl2–Ti(s)": [2.42], "Cl3–Ti(s)": [2.55], "Cl5–Ti(s)": [2.48], "Si6–Ti(s)": [2.49, 2.53], "Si6–Si(s)": [2.54, 2.71]}, "own_bonds_Å": {"Ti1–Cl2": 2.39, "Ti1–Cl3": 2.38, "Ti1–Cl5": 2.41, "Cl4–Si6": 2.2}, "bader_charge_e": -0.94, "bader_charges_e": {"Ti1": 1.47, "Cl2": -0.64, "Cl3": -0.64, "Cl4": -0.71, "Cl5": -0.65, "Si6": 0.21}, "work_function_eV": {"clean": 4.59, "with_it": 4.94}, "d_band_centre_of_the_bonded_atoms_when_clean_eV": 1.04, "largest_move_of_a_slab_atom_Å": 0.22, "wavenumbers_cm-1": "65i 61 70 91 104 132 144 146 158 182 184 208 221 225 265 300 319 398", "structure_Å": "Ti1 0.00 0.00 1.59; Cl2 -0.84 2.17 2.13; Cl3 2.11 1.04 1.91; Cl4 -2.69 -0.41 2.90; Cl5 1.15 -2.01 2.23; Si6 -4.00 0.19 1.24; Si(s) -0.20 -0.11 -0.87; Ti(s) 2.10 0.99 -0.65; Ti(s) -0.79 2.28 -0.28; Ti(s) 1.45 -2.11 -0.22; Si(s) -1.16 -2.17 -0.05; Si(s) -5.03 -1.34 -0.75; Ti(s) -2.75 -0.14 -0.88; Ti(s) -5.72 1.21 -0.30; Si(s) -3.44 2.29 -0.06"}}, "notes_on_the_results": {"doubts": ["The minimum just before the top, with the reactants side by side, lies 0.12 eV below them apart, so the barrier from there is that much higher."]}, "run_times": ["a search for a fragment's poses with the learned potential PET-MAD (69 atoms): 496 s on 16 vCPUs (AMD EPYC).", "a search for a step's saddles with the learned potential PET-MAD (70 atoms): 758 s on 16 vCPUs (Intel Xeon).", "rev-vdW-DF2 search for a saddle and its ends in our DFT code, with the learned potential PET-MAD choosing the steps (70 atoms): 491 s on 16 vCPUs (AMD EPYC).", "rev-vdW-DF2 relaxation of a slab in our DFT code (64 atoms): 52 s on 16 vCPUs (Intel Xeon).", "rev-vdW-DF2 single point on a slab in our DFT code, with a search for lower electronic states, 3 runs (64 to 70 atoms): 60 to 309 s each on 16 vCPUs (AMD EPYC, Intel Xeon).", "r²SCAN+rVV10 single point on a slab in our DFT code, with a search for lower electronic states, 2 runs (64 to 70 atoms): 120 to 346 s each on 16 vCPUs (AMD EPYC, Intel Xeon).", "optB88-vdW single point on a slab in our DFT code, with a search for lower electronic states, 2 runs (64 to 70 atoms): 36 to 72 s each on 16 vCPUs (AMD EPYC, Intel Xeon).", "RPBE single point on a slab in our DFT code, with a search for lower electronic states, 2 runs (64 to 70 atoms): 26 to 32 s each on 16 vCPUs (AMD EPYC, Intel Xeon).", "searches for saddles and their ends with a learned potential, and not DFT (70 atoms): 19 s on one shared H100.", "rev-vdW-DF2 force constants of an adsorbate by finite differences in our DFT code (70 atoms): 658 s on 16 vCPUs (AMD EPYC)."]}